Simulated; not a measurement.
{"formula": "La2Sb2O7", "space_group": "P1", "property": "electric field gradients and quadrupole couplings", "method": {"name": "r²SCAN", "program": "dft", "known_error": "In our tests on 74 crystals, 83 quadrupole couplings of various elements lay typically 10% from the measured ones, and within 25% four times in five, though small ones can be far off."}, "notes": ["The gradients are for atoms at rest. Vzz is the tensor's principal value of largest size. A coupling is the size of eQVzz/h, for the isotope's tabulated quadrupole moment Q (Stone, IAEA, INDC(NDS)-0833, 2021). A site's number counts its element's sites in the structure's order.", "Spin–orbit coupling is left out, which can move the gradients at and beside Sb. In our tests it moved some heavy elements' by next to nothing, and Bi's in Bi₂Se₃ by over half.", "The remaining notes are on the crystal's structure and ground state.", "The gap in r²SCAN is typically 20 to 30% too narrow, by our tests."], "caution": "Some of these results are doubtful; see the notes after them.", "values": {"sites": {"La1": {"Vzz_1e21_V_per_m2": -17.0, "asymmetry": 0.29, "isotope": "139La", "quadrupole_coupling_size_MHz": 84.7, "highest_NQR_line_MHz": 18.0}, "La2": {"Vzz_1e21_V_per_m2": 21.3, "asymmetry": 0.41, "isotope": "139La", "quadrupole_coupling_size_MHz": 106, "highest_NQR_line_MHz": 22.4}, "Sb1": {"Vzz_1e21_V_per_m2": -34.6, "asymmetry": 0.23, "Vzz_axis": "at 39° to its shortest bond (to O)", "isotope": "121Sb", "quadrupole_coupling_size_MHz": 454, "highest_NQR_line_MHz": 135}, "Sb2": {"Vzz_1e21_V_per_m2": -10.2, "asymmetry": 0.06, "Vzz_axis": "towards a neighbouring O", "isotope": "121Sb", "quadrupole_coupling_size_MHz": 134, "highest_NQR_line_MHz": 40.2}, "O1": {"Vzz_1e21_V_per_m2": 13.9, "asymmetry": 0.17, "isotope": "17O", "quadrupole_coupling_size_MHz": 8.59, "highest_NQR_line_MHz": 2.56}, "O2": {"Vzz_1e21_V_per_m2": -0.94, "asymmetry": 0.97, "isotope": "17O", "quadrupole_coupling_size_MHz": 0.584, "highest_NQR_line_MHz": 0.155}, "O3": {"Vzz_1e21_V_per_m2": 7.07, "asymmetry": 0.15, "isotope": "17O", "quadrupole_coupling_size_MHz": 4.38, "highest_NQR_line_MHz": 1.31}, "O4": {"Vzz_1e21_V_per_m2": 9.86, "asymmetry": 0.59, "isotope": "17O", "quadrupole_coupling_size_MHz": 6.1, "highest_NQR_line_MHz": 1.73}, "O5": {"Vzz_1e21_V_per_m2": 8.65, "asymmetry": 0.59, "isotope": "17O", "quadrupole_coupling_size_MHz": 5.35, "highest_NQR_line_MHz": 1.51}, "O6": {"Vzz_1e21_V_per_m2": 8.78, "asymmetry": 0.21, "isotope": "17O", "quadrupole_coupling_size_MHz": 5.43, "highest_NQR_line_MHz": 1.62}, "O7": {"Vzz_1e21_V_per_m2": 8.8, "asymmetry": 0.12, "isotope": "17O", "quadrupole_coupling_size_MHz": 5.45, "highest_NQR_line_MHz": 1.63}}}, "structure": {"cell": {"a": 3.983, "b": 6.717, "c": 6.723, "alpha": 67.55, "beta": 89.4, "gamma": 89.16}, "sites": [["La", "1a", 0, 0, 0], ["La", "1a", 0.4742, 1.0133, 0.4867], ["Sb", "1a", 0.6052, 0.5113, 0.0376], ["Sb", "1a", 0.9685, 0.5197, 0.5273], ["O", "1a", 0.4677, 0.536, 0.5284], ["O", "1a", 0.4955, 0.077, 0.125], ["O", "1a", 0.5267, 0.8167, 0.8637], ["O", "1a", 0.9572, 0.4474, 0.8488], ["O", "1a", 0.9695, 0.5961, 0.2044], ["O", "1a", 0.9776, 0.8335, 0.4511], ["O", "1a", 0.978, 0.2077, 0.5879]], "relaxed_in": "r²SCAN", "starting_structure": "a calculated one from the Alexandria database"}, "ground_state": {"method": "r²SCAN", "program": "dft", "energy_above_hull_meV_per_atom": 76, "magnetic_order": "none"}, "notes_on_the_results": {"notes": ["By Löwdin's projections, Sb1's p orbital along the axis of Vzz holds 0.79 electrons, and the two across it 0.53 each on average; Sb2's p orbital along the axis of Vzz holds 0.60 electrons, and the two across it 0.59 each on average. These counts move charge from anions to cations, so they compare only between sites with like neighbours, and to about 0.03 electron. In our tests such counts followed large changes of a gradient, but not always those of about 10%.", "Where the asymmetry is near 1, Vzz's sign and axis say little."]}, "run_times": {"this_property": ["r²SCAN single point with electric field gradients (11 atoms, 240 k-points): 13 s on 16 vCPUs (AMD EPYC).", "r²SCAN single point (11 atoms, 240 k-points): 19 s on 16 vCPUs (AMD EPYC).", "Together these used 8.5 vCPU-minutes."]}}